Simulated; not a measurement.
{"formula": "CuNi3Sn2S8", "space_group": "Imm2", "property": "relaxed structure and formation energy", "method": {"name": "r²SCAN", "program": "dft", "known_error": "On magnetic metals in our tests, it missed measured formation enthalpies by 0.08 eV per atom and volumes by 2% on average. Its competing phases and elements may have used any of our builds. Put on one zero, their energies agreed within 0.13 meV per atom in nine of ten, but about one magnetic run in fifty ended in another state."}, "notes": ["A learned potential took the relaxation's first steps, and DFT finished it. No distortion of lower symmetry was looked for, except any that an order of spins or orbitals brings, so the crystal may be unstable against one.", "The values with spin–orbit coupling rest on a further run, with no atom moved and the spins started along c. All the others leave it out.", "The hull is built from a list of measured and predicted phases of these elements, in the same method. Most of those were relaxed by a learned potential and then loosely by DFT, which in a few left the potential's cell as it was.", "In our tests the cohesive energies of 22 transition metals missed by 0.4 eV per atom on average, and a compound carries its elements' errors in proportion.", "The states at the Fermi level are averaged over about 0.1 eV.", "A label such as Ni1 counts that element's sites, in the structure's order.", "Our list of phases has no other structure of this formula, so none was compared.", "The relaxed crystal is itself among the listed phases, one from the Materials Project.", "Without a U, r²SCAN can turn an insulating sulfide or selenide with moments into a metal, as r²SCAN did GaV₄S₈ in our tests, though most such metals had no gap in HSE06 either.", "r²SCAN can give a metal moments that are too large, or that the real one lacks, and can choose the wrong order."], "caution": "Some of these results are doubtful; see the notes after them.", "structure": {"cell": {"a": 7.032, "b": 7.222, "c": 10.03}, "sites": [["Cu", "2a", 0, 0, 0], ["Ni", "2b", 0, 0.5, 0.2766], ["Ni", "4c", 0.2513, 0, 0.3866], ["Sn", "4d", 0, 0.2512, 0.6388], ["S", "4c", 0.246, 0, 0.1492], ["S", "4c", 0.258, 0, 0.6262], ["S", "4d", 0, 0.2261, 0.3853], ["S", "4d", 0, 0.274, 0.8881]], "relaxed_in": "r²SCAN", "before_relaxation": {"source": "a calculated one from the Materials Project", "space_group": "Imm2", "cell": {"a": 7.112, "b": 7.17, "c": 9.93}, "sites": [["Cu", "2a", 0, 0, 0], ["Ni", "2b", 0, 0.5, 0.2619], ["Ni", "4c", 0.2503, 0, 0.3822], ["Sn", "4d", 0, 0.2502, 0.6314], ["S", "4c", 0.2453, 0, 0.1493], ["S", "4c", 0.2595, 0, 0.6165], ["S", "4d", 0, 0.2288, 0.3747], ["S", "4d", 0, 0.2774, 0.8859]]}}, "values": {"formation_energy_eV_per_atom": -0.452, "energy_above_hull_meV_per_atom": 42, "cohesive_energy_eV_per_atom": 3.88, "band_gap_eV": 0.0, "states_at_fermi_level_per_eV_per_atom": 0.42, "unenhanced_sommerfeld_coefficient_mJ_per_K2_per_mol_of_atoms": 1.0, "density_g_per_cm3": 4.78, "volume_Å3_per_atom": 18.19, "magnetic_order": "ferrimagnetic", "kind_of_order_is_decided_in_this_method": false, "net_moment_μB_per_formula_unit": 1.0, "formation_energy_with_spin_orbit_eV_per_atom": -0.45, "band_gap_with_spin_orbit_eV": 0.0, "states_at_fermi_level_with_spin_orbit_per_eV_per_atom": 0.42, "dimensions_of_bonding": 3, "is_polar": true, "nearest_neighbours_Å": {"Ni–S": 2.26, "Cu–S": 2.28, "Sn–S": 2.51}, "neighbours": {"Cu": "4 S (2 at 2.28 and 2 at 2.29 Å) [CuS₄ tetrahedron, angles 98 to 121°]", "Ni1": "4 S (2 at 2.26 and 2 at 2.27 Å) [NiS₄ tetrahedron, angles 97 to 122°]", "Ni2": "6 S at 2.38 to 2.41 Å [NiS₆ octahedron, angles 85 to 94°]", "Sn": "6 S at 2.51 to 2.57 Å [SnS₆ octahedron, angles 84 to 95°]", "S1": "1 Cu at 2.29 Å, 1 Ni at 2.38 Å and 2 Sn at 2.54 Å", "S2": "2 Ni at 2.27 and 2.40 Å and 2 Sn at 2.57 Å", "S3": "3 Ni (1 at 2.26 and 2 at 2.41 Å) and 1 Sn at 2.55 Å", "S4": "1 Cu at 2.28 Å, 2 Ni at 2.39 Å and 1 Sn at 2.51 Å"}, "shortest_distances_of_other_pairs_Å": {"Ni–Ni": 3.5, "Ni–Sn": 3.53, "Sn–Sn": 3.59}, "lowest_mixture_of_other_formulas": [{"formula": "Cu2NiSn3S8", "space_group": "R-3m", "share_of_atoms": 0.5, "formation_energy_eV_per_atom": -0.503, "structure_is_from": "the Materials Project"}, {"formula": "Ni3S4", "space_group": "Fd-3m", "share_of_atoms": 0.25, "formation_energy_eV_per_atom": -0.484, "structure_is_from": "the Materials Project"}, {"formula": "NiS", "space_group": "P6_3/mmc", "share_of_atoms": 0.143, "formation_energy_eV_per_atom": -0.486}, {"formula": "SnS2", "space_group": "P-3m1", "share_of_atoms": 0.107, "formation_energy_eV_per_atom": -0.492, "structure_is_from": "the Materials Project"}], "energy_above_that_mixture_meV_per_atom": 42}, "notes_on_the_results": {"notes": ["Through its 4 S, Cu shares corners with 6 Ni and 6 Sn. Through its 4 S, Ni1 shares corners with 6 Ni (Ni–S–Ni 127 to 133°) and 6 Sn. Through its 6 S, Ni2 shares edges with 2 Ni and 4 Sn, and corners with 3 Cu and 3 Ni (Ni–S–Ni 127 to 133°). Through its 6 S, Sn shares edges with 4 Ni and 2 Sn, and corners with 3 Cu and 3 Ni.", "The formation energy is relative to fcc Cu, ferromagnetic fcc Ni, grey Sn and orthorhombic S₈.", "The magnetic order is undecided, since the lowest states are too close to rank with confidence."]}, "run_times": {"relaxation_and_ground_state": ["The learned potential PET-OMat, first guess at the structure, which DFT may not use (14 atoms): 13 s on 4 vCPUs (Intel Xeon).", "r²SCAN single point, 2 runs (14 atoms): 22 s (192 k-points, light settings) and 30 s (48 k-points, spin-polarised) on 4 vCPUs (AMD EPYC).", "r²SCAN single point, 16 runs (spin-polarised): from 14 s (14 atoms, 192 k-points, light settings) to 86 s (28 atoms, 192 k-points) on 16 vCPUs (AMD EPYC), summing to 11 min.", "r²SCAN relaxation, with its SCF unconverged (14 atoms, 192 k-points, spin-polarised): 2.9 min on 16 vCPUs (AMD EPYC).", "r²SCAN relaxation (14 atoms, 192 k-points, spin-polarised, 8 steps): 11 min on 16 vCPUs (AMD EPYC).", "r²SCAN relaxation, 2 runs (28 atoms, spin-polarised, 6 steps): 76 s (81 k-points) and 1.8 min (72 k-points) on 16 vCPUs (AMD EPYC).", "r²SCAN single point with band energies, 2 runs (14 atoms, 384 k-points, spin-polarised): 40 s (bands at 10 k-points) and 1.8 min (bands at 176 k-points) on 16 vCPUs (AMD EPYC).", "r²SCAN single point with density of states (14 atoms, 4×4×4 k-mesh, 8×8×8 k-mesh for the density of states, spin-polarised): 31 s on 16 vCPUs (AMD EPYC).", "r²SCAN+SOC single point with density of states (14 atoms, 4×4×4 k-mesh, 8×8×8 k-mesh for the density of states): 57 s on 16 vCPUs (AMD EPYC).", "Together these used 8.5 vCPU-hours."]}}